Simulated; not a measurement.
{"formula": "BaAg4Cu3F12", "space_group": "Im-3", "property": "band gap and magnetic moments under pressure", "method": {"name": "r²SCAN, from cells of slightly less and more volume with the shape and atoms relaxed, at 0 K", "program": "dft", "known_error": "In our tests of r²SCAN on nine mostly stiff crystals without moments, the gap's dE/d ln V was on average 1.0 eV from the measured one and its dE/dP 7 meV per GPa, though a soft crystal's error per GPa can be many times that, and those tests say nothing of a magnet's slopes."}, "notes": ["The remaining notes are on the crystal's structure and ground state.", "r²SCAN can choose the wrong magnetic order, or give one to a crystal that really has none."], "caution": "Some of these results are doubtful; see the notes after them.", "values": {"gap_slope_with_pressure_meV_per_GPa": -50.2, "gap_slope_with_log_volume_eV": 3.47, "least_direct_gap_slope_with_log_volume_eV": 3.55, "log_moment_slope_with_log_volume": 0.02, "hydrostatic_bulk_modulus_GPa": 69.1}, "structure": {"cell": {"a": 8.419}, "sites": [["Ag", "8c", 0.25, 0.25, 0.25], ["Ba", "2a", 0, 0, 0], ["Cu", "6b", 0, 0.5, 0.5], ["F", "24g", 0, 0.1493, 0.3318]], "relaxed_in": "r²SCAN", "starting_structure": "a calculated one from the Alexandria database"}, "ground_state": {"method": "r²SCAN", "program": "dft", "energy_above_hull_meV_per_atom": 92, "band_gap_eV": 0.93, "magnetic_order": "ferromagnetic", "kind_of_order_is_decided_in_this_method": false}, "notes_on_the_results": {"notes": ["With 2% less and more volume (steps of 0.02 in ln V), and the shape and atoms relaxed, in the same magnetic order, the pressure changes by +1.46 and −1.31 GPa, which is a bulk modulus of 69.1 GPa.", "The r²SCAN gap changes by −69 meV when squeezed and by +70 meV when stretched, so dE/d ln V is 3.47 eV and dE/dP is −50.2 meV per GPa.", "The least direct gap changes by −71 meV when squeezed and by +71 meV when stretched, so its dE/d ln V is 3.55 eV and its dE/dP is −51.3 meV per GPa.", "The integral of the spin density's size, which is 0.17 μB per atom, changes by −0.05% when squeezed and by +0.05% when stretched, so d ln m/d ln V is 0.02. The net moment doesn't change.", "A small strain leads to a lower energy, so the structure may be unstable, and these results are for it with its symmetry kept.", "The remaining notes are on the crystal's structure and ground state.", "The magnetic order is undecided, since the lowest states are too close to rank with confidence.", "The gap depends on the order: in r²SCAN and on the same k-points, another state, with opposed spins and no net moment, has a gap that is 0.12 eV wider.", "Without a U, the gap in r²SCAN of a compound with moments on an open d shell can be several times too narrow."]}, "run_times": {"this_property": ["r²SCAN relaxation in a fixed cell, 3 runs (20 atoms, 5×5×5 k-mesh, spin-polarised): from 11 s (1 step) to 21 s (4 steps) on 16 vCPUs (AMD EPYC), summing to 52 s.", "r²SCAN single point with band energies, 3 runs (20 atoms, 5×5×5 k-mesh, bands at 9 k-points, spin-polarised): 8 to 16 s each on 16 vCPUs, summing to 33 s.", "Together these used 23 vCPU-minutes."]}}